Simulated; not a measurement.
{"fragment": "H", "formula": "H", "covered_by": "dmbd*, 3 in the cell, or 1.9 a nm²", "abbreviations": {"dmbd": "2,3-dimethylbutadiene, C6H10"}, "face": "Ru(0001)", "about": "Part of a network of reactions for the thermal atomic layer deposition of Ru on itself. The slab was cut from the crystal at rev-vdW-DF2's lattice (a = 2.711, c = 4.276 Å), and is 6.4 Å thick, with its lowest 50% of atoms held. In rev-vdW-DF2's tests of this slab with Cl, CO and an adatom, a finer k-mesh than the energies' moved an energy of adsorption by up to 0.01 eV (0.5%), a wider cell (where the site was the same) by 0.01 eV (0.6%), and more held layers by 0.07 eV (3.3%), where the percentages are of those energies' mean size.", "method": "Plane-wave PAW DFT in our DFT code. rev-vdW-DF2 made the structures and vibrations, from starts that learned potentials proposed, and r²SCAN+rVV10, optB88-vdW and RPBE are single points on those structures. optB88-vdW is close kin to rev-vdW-DF2, so their agreement shows little. RPBE has no dispersion, so it binds large fragments too weakly, to the slab and to each other. A star marks what is adsorbed. Energies are electronic, with no zero-point energy unless they say so. PET-MAD ran with D3 dispersion. The slab is Ru100, with its lowest 50 atoms held, in a cell of 1.59 nm² by 25 Å, with a dipole correction. Its k-mesh is 2×2 shifted for structures and 3×3 shifted for energies, which are extrapolated from a Gaussian smearing of 0.2 eV. Each energy had a search for lower electronic states. rev-vdW-DF2's also tested for a magnet, and the other methods have spin only where it found one. In a bond or a structure the slab's atoms are marked (s) and the layer's (l), and z is from the slab's highest atom under the layer alone. Atoms count as bonded within 1.22 times the sum of their covalent radii plus 0.1 Å, and hollows of different stacking aren't told apart. Wavenumbers are with the slab held still, so by the reduced mass the stretch of a bond to one of its atoms is too low, by up to about half where that atom is much the lighter. The layer is held still too, so the stretch of a heavy atom's bond to one of its light atoms can be several times too low. The layer's copies are spectators, and whatever the equation names is added to them. Every structure has that same count, which stay whole on the slab but are arranged anew, and its energy is taken against the layer alone, as its own search arranged it, which needn't be the lowest way. What is added can squeeze the spectators into the rest of a small cell, which can cost more than on a wide face at this coverage. Only a metal atom that is added, bare or in a complex, may bond to spectators, and not if one of its ligands is their like. Any other bond to one counts as another species, and so as another step. Whether such a layer would form, or last at a process's temperature, isn't tested here.", "the_layer_alone_in_rev-vdW-DF2": {"copies_by_their_bonds": {"C to 1 Ru (×2); C to 3 Ru": 1, "C to 1 Ru (×3); C to 3 Ru; H to 1 Ru": 1, "C to 1 Ru (×2); C to 2 Ru; C to 3 Ru; H to 1 Ru (×2)": 1}}, "known_errors": ["Against 9 binding energies of H, O and small molecules on Ru, Rh and Ir, derived from measurements, the mean absolute error was 0.33 eV (29% of the mean size) in rev-vdW-DF2, 0.49 (43%) in r²SCAN+rVV10, 0.33 (29%) in optB88-vdW and 0.29 (25%) in RPBE. In rev-vdW-DF2, all of them were too strong. RPBE's error is mostly that of NH₃ and two alkanes, which it binds too weakly or not at all. In rev-vdW-DF2, 7 differences between them of over 0.2 eV (0.61 on average) were 25% off, and 100% had the right sign. So rev-vdW-DF2 missed our pass mark (0.2 eV and 25%, with differences under 50% off and 85% right in sign). Trends between faces are barely tested. No measured case had a halogen, a precursor or a large ligand, or was on Mo or a compound.", "That check is of clean faces. Among spectators only two values were checked, water's binding among O on Ru and CO's barrier to burning among O on Rh (with 0.44 of a layer, against the measured 0.5), and the mean absolute error was 0.18 eV (20% of the mean size) in rev-vdW-DF2, 0.33 (37%) in r²SCAN+rVV10, 0.18 (21%) in optB88-vdW and 0.27 (30%) in RPBE. These are too few for a pass.", "A lower arrangement may exist. A fragment that is no step's reactant has seldom had such a start.", "Of 161 random states and tops on covered faces, a search twice as long from another seed found one lower by over 0.1 eV for 29 (18%), by 1.12 eV at most, and only a higher one for 25. It found one for 1 of the 2 that had none.", "In 14 random cases with no spin in the narrower cells, VASP's r²SCAN+rVV10 gave the saddles' heights over their two ends within 0.008 eV of this program's on average (1.0% of their mean size), and 0.04 eV at worst."], "search": "The learned potential PET-MAD relaxed 56 starts, and then 32 changes to the lowest. Another learned potential relaxed the lowest again. DFT relaxed 4 of the proposed structures.", "reaction": "0.5 H2(g) → H*", "its_energy_eV": {"covered": {"rev-vdW-DF2": -0.63, "r²SCAN+rVV10": -0.74, "optB88-vdW": -0.47, "RPBE": -0.42, "range": "0.32 eV, 57% of their mean size (0.27 eV without RPBE)", "signs": "agree"}, "clean": {"rev-vdW-DF2": -0.62, "r²SCAN+rVV10": -0.73, "optB88-vdW": -0.56, "RPBE": -0.47}}, "rise_from_the_clean_face_eV": {"rev-vdW-DF2": -0.01, "r²SCAN+rVV10": -0.01, "optB88-vdW": 0.09, "RPBE": 0.05, "range": "0.10 eV, of values near zero (0.10 eV without RPBE)", "signs": "too near zero to tell"}, "in_rev-vdW-DF2": {"bonded": "H to 3 Ru", "bonded_on_the_clean_face": "H to 3 Ru", "bonds_to_the_slab_Å": {"H1–Ru(s)": [1.9, 1.91, 1.92]}, "bader_charge_e": -0.28, "work_function_eV": {"the_layer_alone": 3.64, "with_it": 3.71}, "wavenumbers_cm-1": "751 768 1097", "to_the_nearest_spectators_Å": ["H1–H(l) 3.06", "H1–H(l) 3.53", "H1–H(l) 3.74"], "structure_Å": "H1 0.00 0.00 0.99; Ru(s) -1.36 0.75 -0.11; Ru(s) 0.03 -1.57 -0.11; Ru(s) 1.35 0.80 -0.11; H(l) -0.75 -2.27 2.89; H(l) 2.71 1.13 2.94; H(l) -0.59 3.52 2.09"}, "notes": ["Some of the clean face's values are from a cell of another width."], "run_times": ["a search for a fragment's layers with the learned potential PET-MAD (212 atoms): 4,407 s on 16 vCPUs (AMD EPYC).", "anneals by molecular dynamics, and relaxations with a learned potential, and not DFT (148 atoms): 120 s on one shared H100.", "relaxations with a learned potential, and not DFT, 2 runs (148 to 149 atoms): 1 to 3 s each on one shared H100.", "rev-vdW-DF2 relaxation of a slab in our DFT code, 8 runs (148 to 149 atoms): 187 to 431 s each on 16 vCPUs (AMD EPYC, Intel Xeon).", "rev-vdW-DF2 single point on a slab in our DFT code, with a search for lower electronic states, 3 runs (148 to 149 atoms): 93 to 1,016 s each on 16 vCPUs (AMD EPYC).", "a search for a fragment's poses with the learned potential PET-MAD (101 atoms): 45 s on 16 vCPUs (AMD EPYC).", "a search for a fragment's poses among spectators with the learned potential PET-MAD (149 atoms): 337 s on 16 vCPUs (AMD EPYC).", "r²SCAN+rVV10 single point on a slab in our DFT code, with a search for lower electronic states, 2 runs (148 to 149 atoms): 337 to 1,214 s each on 16 vCPUs (AMD EPYC, Intel Xeon).", "optB88-vdW single point on a slab in our DFT code, with a search for lower electronic states, 2 runs (148 to 149 atoms): 109 to 188 s each on 16 vCPUs (AMD EPYC).", "RPBE single point on a slab in our DFT code, with a search for lower electronic states, 2 runs (148 to 149 atoms): 107 to 126 s each on 16 vCPUs (AMD EPYC, Intel Xeon).", "rev-vdW-DF2 force constants of an adsorbate by finite differences in our DFT code (149 atoms): 318 s on 16 vCPUs (Intel Xeon)."]}